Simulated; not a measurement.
{"formula": "NaZrVO5", "space_group": "C2/c", "property": "relaxed structure and formation energy", "method": {"name": "r²SCAN", "program": "dft", "known_error": "On oxides and halides in our tests, it missed measured formation enthalpies by 0.07 eV per atom and volumes by 1% on average. Its competing phases and elements may have used any of our builds. Put on one zero, their energies agreed within 0.13 meV per atom in nine of ten, but about one magnetic run in fifty ended in another state."}, "notes": ["A learned potential took the relaxation's first steps, and DFT finished it. No distortion of lower symmetry was looked for, except any that an order of spins or orbitals brings, so the crystal may be unstable against one.", "The hull is built from a list of measured and predicted phases of these elements, in the same method. Most of those were relaxed by a learned potential and then loosely by DFT, which in a few left the potential's cell as it was.", "In our tests the cohesive energies of 22 transition metals missed by 0.4 eV per atom on average, and a compound carries its elements' errors in proportion.", "A label such as O1 counts that element's sites, in the structure's order.", "The formation energy is relative to bcc Na, ω-Zr (lower in r²SCAN than its usual form), bcc V and O₂ molecules.", "Our list of phases has no other structure of this formula, so none was compared.", "In a chromate or an alkali metal's vanadate, the gap in r²SCAN can be too wide, as four were by 15 to 23% in our tests."], "structure": {"cell": {"a": 7.123, "b": 9.081, "c": 7.554, "beta": 113.98}, "sites": [["Na", "4e", 0, 0.3245, 0.25], ["Zr", "4a", 0, 0, 0], ["V", "4e", 0, 0.6742, 0.25], ["O", "4e", 0, 0.0756, 0.25], ["O", "8f", 0.0955, 0.2155, 0.6218], ["O", "8f", 0.1849, 0.4393, 0.9045]], "relaxed_in": "r²SCAN", "before_relaxation": {"source": "a calculated one from the Alexandria database", "space_group": "C2/c", "cell": {"a": 7.552, "b": 9.112, "c": 7.746, "beta": 115.41}, "sites": [["Na", "4e", 0, 0.3189, 0.25], ["Zr", "4a", 0, 0, 0], ["V", "4e", 0, 0.6645, 0.25], ["O", "4e", 0, 0.0695, 0.25], ["O", "8f", 0.0656, 0.2244, 0.6028], ["O", "8f", 0.1907, 0.4524, 0.8867]]}}, "values": {"formation_energy_eV_per_atom": -2.936, "energy_above_hull_meV_per_atom": 31, "cohesive_energy_eV_per_atom": 6.14, "band_gap_eV": 2.88, "gap_is_direct": true, "least_direct_gap_eV": 2.88, "density_g_per_cm3": 3.65, "volume_Å3_per_atom": 13.95, "magnetic_order": "none", "dimensions_of_bonding": 3, "is_polar": false, "nearest_neighbours_Å": {"V–O": 1.71, "Zr–O": 2.01, "Na–O": 2.26}, "neighbours": {"Na": "7 O (1 at 2.26 and 6 at 2.54 to 2.79 Å)", "Zr": "6 O (2 at 2.01, 2 at 2.13 and 2 at 2.15 Å) [ZrO₆ octahedron]", "V": "4 O at 1.71 Å [VO₄ tetrahedron]", "O1": "2 Zr at 2.01 Å (140° apart) and 1 Na at 2.26 Å", "O2": "1 V at 1.71 Å, 1 Zr at 2.15 Å (V–O–Zr 130°) and 2 Na at 2.67 and 2.79 Å", "O3": "1 V at 1.71 Å, 1 Zr at 2.13 Å (V–O–Zr 143°) and 1 Na at 2.54 Å"}, "shortest_distances_of_other_pairs_Å": {"Na–V": 3.18, "Na–Zr": 3.5, "Zr–V": 3.51, "Zr–Zr": 3.78}, "lowest_mixture_of_other_formulas": [{"formula": "NaVO3", "space_group": "C2/c", "share_of_atoms": 0.625, "formation_energy_eV_per_atom": -2.502, "structure_is_from": "the Materials Project"}, {"formula": "ZrO2", "space_group": "P2_1/c", "share_of_atoms": 0.375, "formation_energy_eV_per_atom": -3.742, "structure_is_from": "the Materials Project"}], "energy_above_that_mixture_meV_per_atom": 31}, "notes_on_the_results": {"notes": ["Through its 7 O, Na shares edges with 2 Na, 4 Zr and 1 V, and corners with 4 V. Through its 6 O, Zr shares edges with 4 Na, and corners with 2 Zr (Zr–O–Zr 140°) and 4 V. Through its 4 O, V shares an edge with 1 Na, and corners with 4 Na and 4 Zr.", "No moments survive from a start with parallel spins.", "The band gap is direct, at the zone-boundary point k = (0, 1, 0). Here k is in the reciprocal axes of the conventional cell."]}, "run_times": {"relaxation_and_ground_state": ["The learned potential PET-OMat, first guess at the structure, which DFT may not use (16 atoms): 7 s on 4 vCPUs (AMD EPYC).", "r²SCAN single point (16 atoms, 45 k-points, spin-polarised): 13 s on 4 vCPUs (Intel Xeon).", "r²SCAN single point (16 atoms, 175 k-points): 5 s on 16 vCPUs (AMD EPYC).", "r²SCAN relaxation (16 atoms, 45 k-points, 8 steps): 8 s on 16 vCPUs (Intel Xeon).", "r²SCAN single point with band energies (16 atoms, 45 k-points, bands at 107 k-points): 7 s on 16 vCPUs (Intel Xeon).", "r²SCAN single point with band energies, 2 runs (16 atoms, 45 k-points): 13 s (bands at 29 k-points) and 15 s (bands at 16 k-points) on 4 vCPUs (Intel Xeon).", "Together these used 8.5 vCPU-minutes."]}}